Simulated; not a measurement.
{"formula": "Mo5Al22", "space_group": "Fdd2", "property": "electric field gradients and quadrupole couplings", "method": {"name": "r²SCAN", "program": "dft", "known_error": "In our tests on 74 crystals, 83 quadrupole couplings of various elements lay typically 10% from the measured ones, and within 25% four times in five, though small ones can be far off."}, "notes": ["The gradients are for atoms at rest. Vzz is the tensor's principal value of largest size. A coupling is the size of eQVzz/h, for the isotope's tabulated quadrupole moment Q (Stone, IAEA, INDC(NDS)-0833, 2021). A site's number counts its element's sites in the structure's order."], "caution": "Some of these results are doubtful; see the notes after them.", "values": {"sites": {"Mo1": {"Vzz_1e21_V_per_m2": 5.53, "asymmetry": 0.19, "isotope": "95Mo", "quadrupole_coupling_size_MHz": 2.94, "highest_NQR_line_MHz": 0.876}, "Mo2": {"Vzz_1e21_V_per_m2": -4.88, "asymmetry": 0.66, "isotope": "95Mo", "quadrupole_coupling_size_MHz": 2.6, "highest_NQR_line_MHz": 0.727}, "Mo3": {"Vzz_1e21_V_per_m2": 5.52, "asymmetry": 0.34, "isotope": "95Mo", "quadrupole_coupling_size_MHz": 2.93, "highest_NQR_line_MHz": 0.861}, "Al1": {"Vzz_1e21_V_per_m2": 2.27, "asymmetry": 0.18, "Vzz_axis": "at 37° to its shortest bond (to Al)", "isotope": "27Al", "quadrupole_coupling_size_MHz": 8.03, "highest_NQR_line_MHz": 2.39}, "Al2": {"Vzz_1e21_V_per_m2": -3.75, "asymmetry": 0.72, "Vzz_axis": "towards a neighbouring Mo", "isotope": "27Al", "quadrupole_coupling_size_MHz": 13.3, "highest_NQR_line_MHz": 3.68}, "Al3": {"Vzz_1e21_V_per_m2": -3.61, "asymmetry": 0.57, "Vzz_axis": "at 49° to its shortest bond (to Al)", "isotope": "27Al", "quadrupole_coupling_size_MHz": 12.8, "highest_NQR_line_MHz": 3.63}, "Al4": {"Vzz_1e21_V_per_m2": -3.52, "asymmetry": 0.78, "Vzz_axis": "at 45° to its shortest bond (to Al)", "isotope": "27Al", "quadrupole_coupling_size_MHz": 12.5, "highest_NQR_line_MHz": 3.43}, "Al5": {"Vzz_1e21_V_per_m2": 1.75, "asymmetry": 0.2, "Vzz_axis": "at 39° to its shortest bond (to Al)", "isotope": "27Al", "quadrupole_coupling_size_MHz": 6.2, "highest_NQR_line_MHz": 1.85}, "Al6": {"Vzz_1e21_V_per_m2": 2.32, "asymmetry": 0.9, "Vzz_axis": "at 62° to its shortest bond (to Al)", "isotope": "27Al", "quadrupole_coupling_size_MHz": 8.24, "highest_NQR_line_MHz": 2.21}, "Al7": {"Vzz_1e21_V_per_m2": 1.93, "asymmetry": 0.77, "Vzz_axis": "at 40° to its shortest bond (to Al)", "isotope": "27Al", "quadrupole_coupling_size_MHz": 6.85, "highest_NQR_line_MHz": 1.88}, "Al8": {"Vzz_1e21_V_per_m2": -3.62, "asymmetry": 0.53, "Vzz_axis": "at 16° to its shortest bond (to Mo)", "isotope": "27Al", "quadrupole_coupling_size_MHz": 12.8, "highest_NQR_line_MHz": 3.67}, "Al9": {"Vzz_1e21_V_per_m2": -3.59, "asymmetry": 0.75, "Vzz_axis": "at 48° to its shortest bond (to Al)", "isotope": "27Al", "quadrupole_coupling_size_MHz": 12.7, "highest_NQR_line_MHz": 3.5}, "Al10": {"Vzz_1e21_V_per_m2": 1.73, "asymmetry": 0.21, "Vzz_axis": "at 38° to its shortest bond (to Al)", "isotope": "27Al", "quadrupole_coupling_size_MHz": 6.13, "highest_NQR_line_MHz": 1.82}, "Al11": {"Vzz_1e21_V_per_m2": -3.7, "asymmetry": 0.33, "Vzz_axis": "at 15° to its shortest bond (to Mo)", "isotope": "27Al", "quadrupole_coupling_size_MHz": 13.1, "highest_NQR_line_MHz": 3.85}}}, "structure": {"cell": {"a": 9.146, "b": 73.176, "c": 4.901}, "sites": [["Mo", "8a", 0, 0, 0], ["Mo", "16b", 0.0327, 0.141, 0.7692], ["Mo", "16b", 0.1082, 0.3048, 0.7514], ["Al", "16b", 0.0032, 0.3415, 0.7565], ["Al", "16b", 0.0157, 0.1041, 0.8211], ["Al", "16b", 0.0221, 0.2411, 0.5784], ["Al", "16b", 0.0292, 0.4162, 0.8404], ["Al", "16b", 0.04, 0.0188, 0.4983], ["Al", "16b", 0.0409, 0.1221, 0.2988], ["Al", "16b", 0.0688, 0.3242, 0.2455], ["Al", "16b", 0.0727, 0.2222, 0.0924], ["Al", "16b", 0.0849, 0.4354, 0.328], ["Al", "16b", 0.1022, 0.0367, 0.0005], ["Al", "16b", 0.1203, 0.203, 0.5793]], "relaxed_in": "r²SCAN", "starting_structure": "a calculated one from the Materials Project"}, "ground_state": {"method": "r²SCAN", "program": "dft", "energy_above_hull_meV_per_atom": 7, "magnetic_order": "none"}, "notes_on_the_results": {"notes": ["By Löwdin's projections, Al11's p orbital along the axis of Vzz holds 0.81 electrons, and the two across it 0.63 each on average; Al2's p orbital along the axis of Vzz holds 0.79 electrons, and the two across it 0.62 each on average; Al8's p orbital along the axis of Vzz holds 0.81 electrons, and the two across it 0.64 each on average. These counts move charge from anions to cations, so they compare only between sites with like neighbours, and to about 0.03 electron. So small an imbalance says little about the gradient.", "At Mo1, Mo2 and Mo3, a coarser mesh of k-points may change the gradient by up to a quarter, or by 0.04 × 10²¹ V/m² where it is small.", "Where the asymmetry is near 1, Vzz's sign and axis say little."]}, "run_times": {"this_property": ["r²SCAN single point with electric field gradients, 2 runs (54 atoms): 33 s (75 k-points) and 67 s (135 k-points) on 16 vCPUs (AMD EPYC).", "r²SCAN single point (54 atoms, 105 k-points): 67 s on 16 vCPUs (AMD EPYC).", "Together these used 45 vCPU-minutes."]}}